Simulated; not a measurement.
{"formula": "Gd4GaSbS9", "space_group": "Aea2", "property": "a calculation that gave no result", "of": "relaxed structure and ground state", "method": {"name": "rev-vdW-DF2", "program": "VASP 6.6.1", "in_general": "The crystal is relaxed with density functional theory in VASP, a plane-wave PAW code, using rev-vdW-DF2, a nonlocal van der Waals functional, with spin. DFT starts from a learned potential's guess (PET-MAD or PET-OMat) where that lies near the starting structure, and from the starting structure too where the guess goes far. A few collinear magnetic orders are tried wherever a moment survives, and the relaxation keeps the starting symmetry unless such an order lowers it. All this is at 0 K, for perfectly ordered crystals, without zero-point energy, spin–orbit coupling or a Hubbard U. VASP gives the energies, forces and stresses, and our own optimiser moves the atoms and the cell, with the stress corrected for the finite cutoff."}, "notes": ["Its times may leave out other runs that it had begun."], "structure": {"relaxed_in": null, "starting_structure": "a measured one from the Crystallography Open Database", "before_relaxation": {"space_group": "Aea2", "cell": {"a": 13.573, "b": 13.896, "c": 14.098}, "sites": [["Gd", "8b", 0.101, 0.172, 0], ["Gd", "8b", 0.1039, 0.1115, 0.4466], ["Gd", "8b", 0.1817, 0.1657, 0.7164], ["Gd", "8b", 0.1859, 0.3907, 0.4893], ["Ga", "8b", 0.0923, 0.3948, 0.2267], ["Sb", "8b", 0.1127, 0.4204, 0.7597], ["S", "4a", 0, 0, 0.0077], ["S", "4a", 0, 0, 0.6365], ["S", "8b", 0.0072, 0.1948, 0.8212], ["S", "8b", 0.0677, 0.253, 0.5746], ["S", "8b", 0.0815, 0.0936, 0.2481], ["S", "8b", 0.0994, 0.41, 0.9325], ["S", "8b", 0.19, 0.3021, 0.1313], ["S", "8b", 0.1973, 0.4885, 0.314], ["S", "8b", 0.2459, 0.2342, 0.3832], ["S", "8b", 0.249, 0.0572, 0.0691]]}}, "notes_on_the_results": {"notes": ["It was stopped before it finished."]}, "run_times": {"this_calculation": ["The learned potential PET-OMat, first guess at the structure, which DFT may not use (60 atoms): 10 s on 4 vCPUs (Intel Xeon).", "VASP, rev-vdW-DF2 single point, 15 runs (60 atoms, spin-polarised): from 9.4 min (4 k-points, light settings) to 52 min (3×3×3 k-mesh) on 32 vCPUs, summing to 5.7 h.", "The learned potential PET-OMat, finite-difference Hessian to precondition DFT's relaxation (60 atoms): 14 s on 4 vCPUs (Intel Xeon).", "VASP, rev-vdW-DF2 relaxation (60 atoms, 4 k-points, spin-polarised, 5 steps): 3.2 h on 32 vCPUs (AMD EPYC).", "VASP, rev-vdW-DF2 single point with band energies, unfinished (60 atoms, 3×3×3 k-mesh, spin-polarised): 10 h on 32 vCPUs (AMD EPYC).", "Together these used 605 vCPU-hours."]}}